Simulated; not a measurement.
{"formula": "Sr6Ag2Ga", "space_group": "Fmmm", "property": "plasma frequency and Fermi velocity", "method": {"name": "r²SCAN", "program": "The DFT code and BoltzTraP2 26.3.1", "known_error": "In our tests on 28 metals, its plasma frequencies missed the measured ones by 13% in the median and were mostly too high, most of all in the magnets Fe and FeSn, at 1.7 and 2.6 times the measured."}, "notes": ["BoltzTraP2 interpolated the bands from 2106 irreducible k-points. The sums over the Fermi surface are at 300 K, without spin–orbit coupling. The plasma frequency is Drude's, unscreened. All electrons are taken to have one mean free path λ, which isn't calculated. Correlations that make electrons heavier are left out."], "values": {"plasma_frequency_eV": 2.54, "rms_fermi_velocity_1e5_m_per_s": 3.76, "resistivity_times_mean_free_path_1e-16_ohm_m2": 31.7, "lowest_plasma_frequency_eV": 1.92, "highest_plasma_frequency_eV": 3.42, "resistivity_times_mean_free_path_along_best_axis_1e-16_ohm_m2": 19.7, "resistivity_times_mean_free_path_along_worst_axis_1e-16_ohm_m2": 47.4}, "structure": {"cell": {"a": 5.586, "b": 14.483, "c": 16.776}, "sites": [["Sr", "8h", 0, 0.3705, 0], ["Sr", "16m", 0, 0.1298, 0.1656], ["Ag", "8i", 0, 0, 0.3353], ["Ga", "4a", 0, 0, 0]], "relaxed_in": "r²SCAN", "starting_structure": "a calculated one from the Alexandria database"}, "ground_state": {"method": "r²SCAN", "program": "dft", "energy_above_hull_meV_per_atom": 27, "magnetic_order": "none"}, "notes_on_the_results": {"notes": ["The plasma frequency is 3.42 eV along b, 1.99 along a and 1.92 along c, with a root mean square of 2.54. On their own k-mesh, these sums have 0.66 states per eV and atom at the Fermi level.", "The resistivity times λ is 19.7 × 10⁻¹⁶ Ω m² along b, 44.0 along a and 47.4 along c, with a harmonic mean of 31.7."]}, "run_times": {"this_property": ["r²SCAN single point with band energies, 10 runs (9 atoms, 160 k-points): from 12 s (bands at 70 k-points) to 40 s (bands at 1,053 k-points) on 16 vCPUs (AMD EPYC), summing to 3.8 min.", "BoltzTraP2, band interpolation and Boltzmann transport, 5 runs (9 atoms, 7 bands): from 3 s (70 irreducible k-points) to 23 s (2,106 irreducible k-points) on 4 vCPUs (Intel Xeon), summing to 36 s.", "Together these used 63 vCPU-minutes."]}}